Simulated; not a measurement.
{"formula": "Sr3ZnTa2O9", "space_group": "P-3m1", "property": "Bader charges", "method": {"name": "r²SCAN, with Bader's analysis of the density", "program": "our DFT code", "known_error": "In our tests on over 100 crystals, our DFT code's and VASP's mean charges of an element differed by 0.01 e in the median, and by about 0.3 e at most, in perchlorates, where our DFT code's match a calculation with all the electrons."}, "notes": ["Sites are numbered by element in the order of the structure's list, and are given only where an element's atoms differ by 0.05 e or more.", "A Bader charge is not an oxidation state: in a salt it's usually smaller, and in an alloy it also counts how the atoms share the space.", "Our own script averages the atoms' charges, and gives any maximum of the density on a bond between two like atoms of a non-metal or metalloid to those atoms.", "The values leave out spin–orbit coupling.", "The remaining notes are on the crystal's structure and ground state.", "In a wide-gap oxide of Ti, V, Nb, Ta, Mo or W, the gap in r²SCAN is typically 0 to 15% below the measured edge of absorption, by our tests.", "With spin–orbit coupling a gap in r²SCAN is usually too narrow, so it needn't be nearer the real one than the gap without."], "values": {"mean_charges_e": {"Sr": 1.65, "Zn": 1.41, "Ta": 2.97, "O": -1.37}, "charges_of_unlike_sites_e": {"O1": -1.41, "O2": -1.35}, "mean_basin_volumes_Å3": {"Sr": 16.4, "Zn": 8.1, "Ta": 8.7, "O": 13.3}}, "structure": {"cell": {"a": 5.668, "c": 6.978}, "sites": [["Sr", "1a", 0, 0, 0], ["Sr", "2d", "1/3", "2/3", 0.34], ["Zn", "1b", 0, 0, 0.5], ["Ta", "2d", "1/3", "2/3", 0.8228], ["O", "3e", 0.5, 0, 0], ["O", "6i", 0.1699, 0.8301, 0.6738]], "relaxed_in": "r²SCAN", "starting_structure": "a calculated one from the Materials Project"}, "ground_state": {"method": "r²SCAN", "program": "our DFT code", "energy_above_hull_meV_per_atom": 0, "magnetic_order": "none"}, "run_times": {"this_property": ["Our DFT code, r²SCAN single point with Bader charges (15 atoms, 243 k-points): 13 s on 4 vCPUs (AMD EPYC)."]}}